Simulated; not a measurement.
{"formula": "Er3Pt2Ga9", "space_group": "Immm", "property": "plasma frequency and Fermi velocity", "method": {"name": "r²SCAN", "program": "Our DFT code and BoltzTraP2 26.3.1", "known_error": "In our tests on 28 metals, its plasma frequencies missed the measured ones by 13% in the median and were mostly too high, most of all in the magnets Fe and FeSn, at 1.7 and 2.6 times the measured."}, "notes": ["BoltzTraP2 interpolated the bands from 372 irreducible k-points. The sums over the Fermi surface are at 300 K, without spin–orbit coupling. The plasma frequency is Drude's, unscreened. All electrons are taken to have one mean free path λ, which isn't calculated. Correlations that make electrons heavier are left out.", "The remaining notes are on the crystal's structure and ground state.", "Er is calculated as trivalent, with its 4f electrons held in the core, so their moment and levels are left out. Its PAW file is pslibrary's, regenerated with an added f projector that was set by agreement with VASP.", "The ground state's values with spin–orbit coupling are our DFT code's without it, plus the changes that VASP finds in r²SCAN, since our DFT code can't add it with our PAW files that hold 4f electrons in the core."], "structure": {"cell": {"a": 4.155, "b": 9.935, "c": 12.164}, "sites": [["Er", "2a", 0, 0, 0], ["Er", "4i", 0, 0, 0.3233], ["Pt", "4h", 0, 0.226, 0.5], ["Ga", "2d", 0.5, 0, 0.5], ["Ga", "8l", 0, 0.2803, 0.1303], ["Ga", "8l", 0, 0.3757, 0.3318]], "relaxed_in": "r²SCAN", "starting_structure": "a calculated one from the Materials Project"}, "values": {"plasma_frequency_eV": 4.1, "rms_fermi_velocity_1e5_m_per_s": 6.52, "resistivity_times_mean_free_path_1e-16_ohm_m2": 20.4, "lowest_plasma_frequency_eV": 2.87, "highest_plasma_frequency_eV": 4.66, "resistivity_times_mean_free_path_along_best_axis_1e-16_ohm_m2": 15.7, "resistivity_times_mean_free_path_along_worst_axis_1e-16_ohm_m2": 35.0}, "ground_state": {"method": "r²SCAN", "program": "our DFT code", "energy_above_hull_meV_per_atom": 21, "magnetic_order_without_4f_moments": "none"}, "notes_on_the_results": {"notes": ["The plasma frequency is 4.66 eV along a, 4.53 along b and 2.87 along c, with a root mean square of 4.10. On their own k-mesh, these sums have 0.27 states per eV and atom at the Fermi level.", "The resistivity times λ is 15.7 × 10⁻¹⁶ Ω m² along a, 18.2 along b and 35.0 along c, with a harmonic mean of 20.4."]}, "run_times": {"this_property": ["Our DFT code, r²SCAN single point with band energies, 5 runs (14 atoms, 192 k-points): from 13 s (bands at 60 k-points) to 26 s (bands at 372 k-points) on 16 vCPUs (AMD EPYC), summing to 1.7 min.", "BoltzTraP2, band interpolation and Boltzmann transport, 3 runs (14 atoms, 5 bands): from 5 s (154 irreducible k-points) to 7 s (60 irreducible k-points) on 4 vCPUs (Intel Xeon), summing to 18 s.", "Together these used 28 vCPU-minutes."]}}